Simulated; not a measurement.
{"series": "A molecule parts over two of the surface's atoms (the etchant: HCl; the surface: aminated monoclinic HfO₂(001), with 3.8 bridging NH₂ and 3.8 bridging OH per nm²; the atoms to which its halves are drawn: Hf and NH₂)", "what_changes": "the proton's relay", "about": "These values are gathered from the members' own records, and the series may have further members that aren't given here. A pair of members is compared in the methods that have both. The methods disagree on it if two put it in opposite orders, each by more than any stated margin, and it's otherwise too close to tell if one is within that margin. Signs are counted likewise. A percentage is null where the mean size is within the margin. Agreement between methods doesn't show that they're right.", "quantities": [{"quantity": "the adsorption energy, in eV", "methods_and_checks": ["Plane-wave PAW DFT on slabs in the DFT code, with no zero-point terms. A learned potential proposed the structures, r²SCAN+rVV10 converged them, and any other method is a single point on those. This sort of step hasn't been checked against measurements. Where 17 saddles from the same search were set against experiments, mostly for small molecules on silicon and metals, r²SCAN+rVV10's energy from the gas was off by 0.38 eV on average (70% of their mean size), and too low in 16. RPBE has no dispersion term, so can put a state that dispersion binds, as it does a large adsorbed molecule, far too high. The methods' agreement is therefore also counted without it."], "members": [{"member": "H₂O", "note": "Its own record lists a doubt.", "r²SCAN+rVV10": -1.2, "HSE06-D3(BJ)": -1.12, "rev-vdW-DF2": -1.0, "RPBE": -0.11, "ωB97M-V": -1.14}, {"member": "none", "r²SCAN+rVV10": -0.34, "HSE06-D3(BJ)": -0.37, "rev-vdW-DF2": -0.3, "RPBE": 0.03, "ωB97M-V": -0.26}], "agreement": {"margin": 0.03, "all methods but RPBE": {"on_each_member's_sign": {"agree": 2, "disagree": 0}, "on_each_pair's_order": {"agree": 1, "disagree": 0}}, "all methods": {"on_each_member's_sign": {"agree": 1, "disagree": 0, "too_close_to_tell": 1}, "on_each_pair's_order": {"agree": 1, "disagree": 0}}, "HSE06-D3(BJ) against r²SCAN+rVV10": {"on_each_member's_sign": {"agree": 2, "disagree": 0}, "on_each_pair's_order": {"agree": 1, "disagree": 0}, "mean_difference": 0.025, "mean_absolute_difference_as_percent_of_the_mean_size": 7.1, "mean_absolute_difference_in_changes_between_members_as_percent_of_their_mean_size": 12.8}, "rev-vdW-DF2 against r²SCAN+rVV10": {"on_each_member's_sign": {"agree": 2, "disagree": 0}, "on_each_pair's_order": {"agree": 1, "disagree": 0}, "mean_difference": 0.12, "mean_absolute_difference_as_percent_of_the_mean_size": 15.6, "mean_absolute_difference_in_changes_between_members_as_percent_of_their_mean_size": 18.6}, "ωB97M-V against r²SCAN+rVV10": {"on_each_member's_sign": {"agree": 2, "disagree": 0}, "on_each_pair's_order": {"agree": 1, "disagree": 0}, "mean_difference": 0.07, "mean_absolute_difference_as_percent_of_the_mean_size": 9.1, "mean_absolute_difference_in_changes_between_members_as_percent_of_their_mean_size": 2.3}, "RPBE against r²SCAN+rVV10": {"on_each_member's_sign": {"agree": 1, "disagree": 0, "too_close_to_tell": 1}, "on_each_pair's_order": {"agree": 1, "disagree": 0}, "mean_difference": 0.73, "mean_absolute_difference_as_percent_of_the_mean_size": 94.8, "mean_absolute_difference_in_changes_between_members_as_percent_of_their_mean_size": 83.7}}}, {"quantity": "the reaction energy, in eV", "methods_and_checks": ["Plane-wave PAW DFT on slabs in the DFT code, with no zero-point terms. A learned potential proposed the structures, r²SCAN+rVV10 converged them, and any other method is a single point on those. This sort of step hasn't been checked against measurements. Where 17 saddles from the same search were set against experiments, mostly for small molecules on silicon and metals, r²SCAN+rVV10's energy from the gas was off by 0.38 eV on average (70% of their mean size), and too low in 16. RPBE has no dispersion term, so can put a state that dispersion binds, as it does a large adsorbed molecule, far too high. The methods' agreement is therefore also counted without it. A relay comes back unchanged, so it can't change this energy. Any differences here only show which forms of the surface and the product each case's search found."], "members": [{"member": "H₂O", "note": "Its own record lists a doubt. It's to the lowest product found. The path's own is -0.20 eV in r²SCAN+rVV10.", "r²SCAN+rVV10": -0.58, "HSE06-D3(BJ)": -0.63, "rev-vdW-DF2": -0.54, "RPBE": -0.59, "ωB97M-V": -0.57}, {"member": "none", "note": "It's to the lowest product found. The path's own is -0.20 eV in r²SCAN+rVV10.", "r²SCAN+rVV10": -0.58, "HSE06-D3(BJ)": -0.63, "rev-vdW-DF2": -0.54, "RPBE": -0.58, "ωB97M-V": -0.57}], "agreement": {"margin": 0.03, "all methods but RPBE": {"on_each_member's_sign": {"agree": 2, "disagree": 0}, "on_each_pair's_order": {"agree": 0, "disagree": 0, "too_close_to_tell": 1}}, "all methods": {"on_each_member's_sign": {"agree": 2, "disagree": 0}, "on_each_pair's_order": {"agree": 0, "disagree": 0, "too_close_to_tell": 1}}, "HSE06-D3(BJ) against r²SCAN+rVV10": {"on_each_member's_sign": {"agree": 2, "disagree": 0}, "on_each_pair's_order": {"agree": 0, "disagree": 0, "too_close_to_tell": 1}, "mean_difference": -0.05, "mean_absolute_difference_as_percent_of_the_mean_size": 8.6, "mean_absolute_difference_in_changes_between_members_as_percent_of_their_mean_size": null}, "rev-vdW-DF2 against r²SCAN+rVV10": {"on_each_member's_sign": {"agree": 2, "disagree": 0}, "on_each_pair's_order": {"agree": 0, "disagree": 0, "too_close_to_tell": 1}, "mean_difference": 0.04, "mean_absolute_difference_as_percent_of_the_mean_size": 6.9, "mean_absolute_difference_in_changes_between_members_as_percent_of_their_mean_size": null}, "ωB97M-V against r²SCAN+rVV10": {"on_each_member's_sign": {"agree": 2, "disagree": 0}, "on_each_pair's_order": {"agree": 0, "disagree": 0, "too_close_to_tell": 1}, "mean_difference": 0.01, "mean_absolute_difference_as_percent_of_the_mean_size": 1.7, "mean_absolute_difference_in_changes_between_members_as_percent_of_their_mean_size": null}, "RPBE against r²SCAN+rVV10": {"on_each_member's_sign": {"agree": 2, "disagree": 0}, "on_each_pair's_order": {"agree": 0, "disagree": 0, "too_close_to_tell": 1}, "mean_difference": -0.005, "mean_absolute_difference_as_percent_of_the_mean_size": 0.9, "mean_absolute_difference_in_changes_between_members_as_percent_of_their_mean_size": null}}}]}